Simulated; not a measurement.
{"formula": "Ag2Ga2TeSe3", "space_group": "C2", "property": "point defect", "of": {"defect": "Fe on Ga's site"}, "method": {"name": "HSE06 supercell at one k-point, with the atoms held where r²SCAN+rVV10 left them after a search in PBEsol, and corrected for its size", "program": "VASP 6.6.1, with our DFT code for the band gap and the permittivities, and pydefect 0.10.1 for the correction", "known_error": "Twelve levels of V to Ni in five semiconductors, none an oxide or halide, lay 0.2 eV too near the valence band on average and up to 0.75."}, "notes": ["Charges from +3 to −3 were calculated, in a supercell of 48 atoms whose images lie 11.1 Å apart. There, at one mean-value k-point, away from Γ, VASP relaxed 33 defect structures with PBEsol, and then, with r²SCAN+rVV10, the best at each charge that the defect held. A relaxation stops, often at its first step in the second functional, once it is predicted to gain under 4 meV more in the first or 8 meV in the second, and that gain is counted. One that runs out of steps may have up to 50 meV left. The size correction (after Kumagai and Oba) uses a static permittivity of 10.8 to 11.1 by axis.", "Where Fe has a partly filled d or f shell, its levels are less sure, since its structures and spins are r²SCAN's, and a hybrid too can misplace such a shell.", "Only the nearest neighbours are listed, so longer bonds may be left out.", "The remaining notes are on the crystal's structure and ground state.", "r²SCAN+rVV10 puts Cu's and Ag's filled d levels too high, so such a compound's gap is typically 0.6 to 1.1 eV too narrow, and can close."], "structure": {"cell": {"a": 12.629, "b": 6.01, "c": 6.144, "beta": 117.71}, "sites": [["Ag", "4c", 0.1343, 0, 0.8754], ["Ga", "4c", 0.1276, 0.4748, 0.3867], ["Te", "2a", 0, 0.7146, 0], ["Se", "2b", 0, 0.2561, 0.5], ["Se", "4c", 0.251, 0.2306, 0.286]], "relaxed_in": "r²SCAN+rVV10", "starting_structure": "a calculated one from the Materials Project"}, "values": {"host_band_gap_eV": 1.37, "stable_charges": [0, -1], "transition_levels": [{"charges": "0/-1", "above_valence_band_eV": 0.53, "below_conduction_band_eV": 0.83}]}, "ground_state": {"method": "r²SCAN+rVV10", "program": "our DFT code", "energy_above_hull_meV_per_atom": 12, "magnetic_order": "none"}, "notes_on_the_results": {"notes": ["VASP then ran HSE06 on three of the defect's structures and on the perfect cell, with the atoms held. Those are the states that were stable in r²SCAN or might become so, and the hybrid hasn't tested any other charge. The valence-band top is the perfect cell's highest level, moved by r²SCAN's step from its k-point to the true top, and the gap of 1.4 eV is HSE06's by our DFT code. These values leave out spin–orbit coupling, which narrows the ground state's gap by 0.07 eV.", "As the Fermi level rises through the gap, the defect's charge goes from 0 to −1. (0/−1) lies 0.53 eV above the valence-band top and 0.83 eV below the conduction-band bottom. No positive state was found to be stable in the gap.", "Counting from the valence-band top, the study from r²SCAN+rVV10's energies, in the same gap, has (0/−1) at 0.95 eV.", "At a charge of −1, with four unpaired electrons and 94% of the atoms' spin on one Fe, it has 3 Se at 2.41 Å and 1 Te at 2.61 Å, where Ga had 3 Se at 2.42 Å and 1 Te at 2.60 Å. At a charge of 0, with five unpaired electrons and 84% of the atoms' spin on one Fe, it has 3 Se at 2.40 Å and 1 Te at 2.60 Å, where Ga had 3 Se at 2.42 Å and 1 Te at 2.60 Å.", "In HSE06 some of the charge is in a band at a charge of +1, so that state is left out."]}, "run_times": {"this_property": ["Our DFT code, r²SCAN single point, 2 runs (8 atoms): 11 s (48 k-points) and 19 s (200 k-points) on 4 vCPUs.", "Our DFT code, r²SCAN single point with band energies, 3 runs (8 atoms): from 8 s (120 k-points, bands at 5 k-points) to 81 s (120 k-points, bands at 194 k-points) on 4 vCPUs, summing to 1.7 min.", "Our DFT code, HSE06 single point with band energies (8 atoms, 75 k-points, bands at 2 k-points): 1.7 min on 16 vCPUs (AMD EPYC).", "Our DFT code, r²SCAN DFPT Γ-point phonons, permittivity and Born charges with their ground state (8 atoms, 120 k-points, 7×7×7 k-mesh for the density and further k-points of its own for the field's response): 2.9 min on 16 vCPUs (AMD EPYC).", "pydefect, finite-size charge corrections, 39 runs: 2 to 3 s each on 4 vCPUs, summing to 83 s.", "Its runs, timed or not, include those on the perfect crystal, and the semilocal search for the defect's structures."]}}